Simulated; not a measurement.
{"film": "amorphous In–Ga oxide (In:Ga = 1:5)", "defect": "an oxygen vacancy", "method": "Plane-wave PAW DFT in VASP 6.6.1, with the potentials In_d, Ga_d_GW, Zn, O and H, at 450 eV, in a periodic amorphous cell of about 72 metal atoms, made self-consistent at the one k-point (¼, ¼, ¼). Each run begins with a rough one in PBEsol, which in a charged cell gives a BRMIX warning, as it starts from neutral atoms. Every run is a single point at a structure that r²SCAN relaxed in our DFT code, in a cell that a learned potential had quenched. A defect's structure is a minimum from a search about one site. It needn't be the lowest there, nor its charge the stable one. The cell has one defect for about 100 O, and a uniform background cancels any charge. Its O are matched to the perfect film's by the least movement, which also names any vacant site, and a distance from the defect is from the nearest of that site and its H. r²SCAN and LAK are meta-GGAs, and HSE06 is a screened hybrid. A quadrupole coupling, as NMR sees it, is C_Q = eQV_zz/h, where V_zz is the largest principal value in size of the electric field gradient at the nucleus, with the atoms at rest and no spin. η is that tensor's asymmetry, from 0 to 1, and near 1 the sign of C_Q means little. Q is 2.85783 for ²H, −25.58 for ¹⁷O, 772 for ¹¹⁵In, 107 for ⁷¹Ga and 122 for ⁶⁷Zn, in mb (Pyykkö, Mol. Phys. 116, 1328, 2018), the last good to 8%. The cores are frozen, so their polarisation is left out. The atoms described are any H, any hydroxyl's O, the nearest metal to any H on metal and, where electrons are trapped, the nearby metal or pair of metals whose spheres gain most s electrons in r²SCAN. Beside an H, those must also match the metals that hold the electrons in our DFT code. If that leaves no O or no metal, the most changed one is added, which is that within 4 Å whose 1s level the defect moves most, up or down. In, Ga and Zn count as bonded to O within 2.65, 2.35 and 2.5 Å, and to H within 2.45, 2.2 and 2.25, and H to O within 1.3.", "film's_making": "The film is modelled by 8 cubic, periodic and stoichiometric cells of 180 atoms, with no surface and no hydrogen of their own. A learned potential cooled each from a melt, at 10 K/ps from 1,900 to 700 K, at no pressure. r²SCAN relaxed the cells to zero pressure, though a cube keeps a shear stress of about 1 GPa, and aged them: it put a vacancy (neutral, and +2) or a proton at each O, or a hydride beside each metal atom, relaxed, undid that and relaxed again, and kept any form that was over 0.04 eV lower with no O–O or metal–metal bond. A wider search can still find lower ones. A sputtered or ALD film isn't made so, and its structure may differ.", "known_errors": "Against PySCF's r²SCAN with all electrons in 11 small molecules, the gradients at In, Ga and Zn were on average 10 to 12% too small with the usual potentials, and 2 to 4% with semicore ones, which free the next s and p shells. With either they were about 4% too small at O, and 3% too large at H. In four cells of amorphous InGaZnO₄, semicore potentials raised In's by 10%, Ga's by 9% and Zn's by 4%. No value here is corrected for that. In five defects' cells with the usual potentials, a cutoff of 600 eV or four k-points moved an element's in r²SCAN by under 1% on average. No larger cell was tried, and no second code has repeated a film.", "lab_check": "Against seven measured couplings of Zn, Ga and O in crystalline oxides and hydroxides, r²SCAN's median miss was 20%, which misses our bar of 15%, LAK's 20% and HSE06's 18%. r²SCAN's were 20 to 26% too small at three Ga, 43% at the one Zn, and up to 17% too large at three O. With semicore potentials, which we tried afterwards, its median miss was 18%. We found none at In or H, or in a film.", "series": "Quadrupole couplings: oxygen vacancies in amorphous In–Ga oxide (In:Ga = 1:5)", "cell": {"name": "cell 5, site 150", "atoms_with_no_defect": "In12 Ga60 O108", "side_Å": 12.96, "film's_density_g/cm³": 5.5}, "charge": "+2", "metals_about_the_vacant_site_in_the_perfect_film": "Ga3", "atoms_within_4_Å_of_the_defect_or_described_below,_by_their_numbers_in_this_cell,_xyz_in_Å": "the vacant site: 0.00 0.00 0.00; O 126: 0.18 0.25 1.45; Ga 14: 0.40 1.51 -0.05; O 77: 0.67 0.39 -1.46; Ga 27: -0.55 -1.04 -1.60; Ga 21: -1.59 -0.35 1.38; O 178: -1.86 -1.21 -0.23; O 174: 0.98 -2.41 0.35; O 110: -1.11 2.51 -0.37; In 7: 1.86 -1.22 1.87; O 115: -2.25 1.35 1.81; O 146: 3.07 -0.86 0.27; O 149: 1.71 2.83 -0.16; O 171: 0.58 -1.93 -2.67; O 168: -2.02 -0.40 -2.68; Ga 34: 2.52 -2.48 -0.78; In 5: 2.35 -0.07 -2.88; Ga 64: -2.90 2.48 0.41; O 106: -2.63 -1.21 2.64; Ga 33: -3.54 -0.47 -1.63; In 4: 0.34 0.84 3.84", "nuclei": [{"nucleus": "¹⁷O of atom 126", "is": "the most changed O within 4 Å", "neighbours_(and_how_many_O_each_metal_has)": "Ga at 1.87 Å (4 O), Ga at 1.97 Å (4 O), In at 2.27 Å (5 O), In at 2.47 Å (6 O)", "from_the_defect_Å": 1.48, "in_the_perfect_film": "Ga at 1.82 Å (5 O), In at 2.07 Å (5 O), In at 2.08 Å (6 O)", "moved_from_there_Å": 1.44, "in_the_perfect_film_in_r²SCAN": {"C_Q_MHz": 4.78, "η": 0.34}, "C_Q_MHz": {"r²SCAN": 4.78, "LAK": 4.62, "HSE06": 4.87}, "η": {"r²SCAN": 0.58, "LAK": 0.62, "HSE06": 0.55}}, {"nucleus": "⁷¹Ga of atom 21", "is": "the most changed metal within 4 Å", "neighbours": "O at 1.85, 1.85, 1.87 and 1.87 Å; nearest metal Ga at 3.07 Å", "from_the_defect_Å": 2.13, "in_the_perfect_film": "O at 1.82, 1.89, 1.92, 1.98 and 2.03 Å; nearest metal Ga at 2.88 Å", "moved_from_there_Å": 0.17, "in_the_perfect_film_in_r²SCAN": {"C_Q_MHz": -12.2, "η": 0.58}, "C_Q_MHz": {"r²SCAN": 24.9, "LAK": 24.9, "HSE06": 25.6}, "η": {"r²SCAN": 0.04, "LAK": 0.04, "HSE06": 0.04}}], "other_atoms_within_4_Å": {"columns": "the atom (and its neighbours), its distance from the defect in Å, C_Q in MHz in the perfect film in r²SCAN, the same here in r²SCAN, LAK and HSE06, and η here in r²SCAN", "rows": ["Ga 14 (4 O) 1.56 23.6 -12.5 -12.4 -12.8 0.75", "O 77 (InGa2) 1.65 3.53 5.64 5.23 5.88 0.27", "Ga 27 (4 O, was 5 O) 1.99 20.5 -26.7 -26.9 -27.9 0.65", "O 178 (Ga4) 2.24 -2.50 3.92 3.72 4.06 0.67", "O 174 (In2Ga, was In2Ga2) 2.63 1.62 3.40 3.22 3.56 0.39", "O 110 (InGa2) 2.77 5.45 5.78 5.38 6.02 0.48", "In 7 (5 O) 2.91 -223 252 249 265 0.41", "O 115 (Ga3) 3.19 5.84 5.99 5.67 6.17 0.42", "O 146 (InGa2) 3.20 4.94 4.96 4.62 5.16 0.29", "O 149 (Ga3, was InGa3) 3.31 2.49 5.20 4.92 5.37 0.47", "O 171 (InGa2) 3.35 5.10 -3.62 3.47 -3.77 1.00", "O 168 (Ga3, was Ga2) 3.37 -4.96 4.77 4.41 5.00 0.18", "Ga 34 (5 O) 3.62 17.4 -18.4 -18.6 -19.1 0.70", "In 5 (6 O) 3.72 339 -290 -287 -303 0.34", "Ga 64 (5 O) 3.84 -13.0 13.6 13.5 14.0 0.68", "O 106 (Ga3) 3.92 5.36 6.27 5.91 6.45 0.17", "Ga 33 (6 O) 3.93 -38.2 -24.4 -24.7 -25.2 0.36", "In 4 (6 O) 3.95 -162 207 206 217 0.56"]}, "run_times": ["r²SCAN ground state, with core levels and field gradients, in VASP, 2 runs (179 to 180 atoms): 547 to 736 s each on 16 vCPUs (AMD EPYC).", "LAK ground state, with core levels and field gradients, in VASP (179 atoms): 676 s on 16 vCPUs (AMD EPYC).", "HSE06 ground state, with core levels and field gradients, in VASP (179 atoms): 3,811 s on 16 vCPUs (AMD EPYC)."]}